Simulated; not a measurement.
{"formula": "ZrO2", "space_group": "Fm-3m", "property": "relaxed structure and ground state", "method": {"name": "vdW-DF2", "program": "VASP 6.6.1", "in_general": "The crystal is relaxed with density functional theory in VASP, a plane-wave PAW code, using vdW-DF2, a nonlocal van der Waals functional, with spin. DFT starts from a learned potential's guess (PET-MAD or PET-OMat) where that lies near the starting structure, and from the starting structure too where the guess goes far. A few collinear magnetic orders are tried wherever a moment survives, and the relaxation keeps the starting symmetry unless such an order lowers it. All this is at 0 K, for perfectly ordered crystals, without zero-point energy, spin–orbit coupling or a Hubbard U. VASP gives the energies, forces and stresses, and our own optimiser moves the atoms and the cell, with the stress corrected for the finite cutoff.", "caveats": ["Pure ZrO₂ is cubic only when very hot. Cubic crystals measured at room temperature usually hold Y or Ca, with O vacancies. This is the pure oxide."]}, "values": {"volume_Å3_per_atom": 11.72, "density_g_per_cm3": 5.82, "formation_energy_eV_per_atom": -3.706, "band_gap_eV": 3.25, "least_direct_gap_eV": 3.62, "magnetic_order": "none"}, "structure": {"cell": {"a": 5.201}, "sites": [["Zr", "4a", 0, 0, 0], ["O", "8c", 0.25, 0.25, 0.25]], "relaxed_in": "vdW-DF2", "starting_structure": "a measured one from the Crystallography Open Database", "before_relaxation": {"space_group": "Fm-3m", "cell": {"a": 5.09}, "sites": [["Zr", "4a", 0, 0, 0], ["O", "8c", 0.25, 0.25, 0.25]]}}, "measured": ["Measured at an unlisted temperature: a = 5.090 Å (Katz, Journal of the American Ceramic Society 54, 531, 1971; COD 1521753). The relaxed volume is 6.7% larger."], "notes_on_the_results": {"notes": ["Relaxed ZrO₂: space group Fm-3m, 3 atoms in the primitive cell, 11.72 Å³ per atom, 5.82 g/cm³", "Neighbours: Zr has 8 O at 2.25 Å [ZrO₈ cube]. O has 4 Zr at 2.25 Å. The shortest Zr–Zr distance is 3.68 Å.", "Formation energy: −3.706 eV per atom, from hcp Zr (space group P6_3/mmc) and O₂ molecules.", "Magnetism: no moments survive from a start with parallel spins.", "Band gap (vdW-DF2): 3.25 eV, indirect, from X to Γ. The least direct gap is 3.62 eV, at X."]}, "run_times": {"this_calculation": ["VASP, vdW-DF2 single point, 2 runs (3 atoms): 15 s (5×5×5 k-mesh, spin-polarised, light settings) and 17 s (8×8×8 k-mesh) on 16 vCPUs (Intel Xeon).", "The learned potential PET-OMat, finite-difference Hessian to precondition DFT's relaxation (3 atoms): 8 s on 4 vCPUs (AMD EPYC).", "VASP, vdW-DF2 relaxation (3 atoms, 5×5×5 k-mesh, 2 steps): 14 s on 16 vCPUs (AMD EPYC).", "VASP, vdW-DF2 single point with band energies (3 atoms, 6×6×6 k-mesh, bands at 81 k-points): 19 s on 16 vCPUs (Intel Xeon).", "Together these used 18 vCPU-minutes."]}}